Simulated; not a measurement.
{"formula": "Fr2NbOF5", "space_group": "I4mm", "property": "refractive index and optical absorption", "method": {"name": "r²SCAN by independent particles, moved to HSE06's gap, without excitons, local fields, phonons or spin–orbit coupling", "program": "dft", "known_error": "In our tests on 54 crystals with direct gaps over 1.2 eV, it missed the refractive index measured below the gap by 3% on average, while Abbe numbers were about a quarter too high, and absorption near the edge was often only half the measured."}, "notes": ["The onsets share the error of HSE06's gap. In our tests on 35 oxides of early transition metals to which it gave over 4 eV, HSE06's gap was always wider than the measured one, mostly an edge of absorption, by 1.0 eV on average.", "Coordinates of k are in the reciprocal axes of the conventional cell.", "The remaining notes are on the crystal's structure and ground state.", "Nearly all the compounds of Fr from which the hull is built are copies of like elements' compounds, so a missing competing phase is likelier than usual.", "In a wide-gap oxide of Ti, V, Nb, Ta, Mo or W, the gap in r²SCAN is typically 0 to 15% below the measured edge of absorption, by our tests."], "caution": "Some of these results are doubtful; see the notes after them.", "structure": {"cell": {"a": 6.46, "c": 9.905}, "sites": [["Fr", "4b", 0, 0.5, 0], ["Nb", "2a", 0, 0, 0.2428], ["O", "2a", 0, 0, 0.0654], ["F", "2a", 0, 0, 0.4536], ["F", "8c", 0.2129, 0.2129, 0.2635]], "relaxed_in": "r²SCAN", "starting_structure": "a guess, made by putting other elements into another crystal's structure, with its cell estimated from like compounds, by learned potentials and a fit to DFT's volumes"}, "values": {"refractive_index_at_long_wavelengths": 1.56, "electronic_permittivity": 2.44, "refractive_index_at_589_nm": 1.57, "refractive_index_at_589_nm_by_polarisation": {"across c": 1.54, "along c": 1.63}, "birefringence_at_long_wavelengths": 0.084, "birefringence_at_589_nm": 0.091, "abbe_number": 59, "onset_of_direct_absorption_at_1_per_μm_eV": 6.39, "onset_above_band_gap_eV": 0.09, "onset_of_direct_absorption_at_10_per_μm_eV": 7.31, "direct_absorption_at_589_nm_per_μm": 0, "efficiency_of_an_ideal_solar_cell_0.5_μm_thick_by_direct_absorption_percent": 0.0}, "ground_state": {"method": "r²SCAN", "program": "dft", "energy_above_hull_meV_per_atom": 0, "magnetic_order": "none"}, "notes_on_the_results": {"notes": ["Every transition is moved up by 1.25 eV, which makes the least direct gap 6.30 eV, as in HSE06. That is also its band gap.", "The transition across r²SCAN's least direct gap, at the zone-boundary point k = (0, 0, 1), is weak: its Kane energy 2|p|²/m is 0.03 eV, as a mean over polarisations (0.05 across c and 0.00 along c). That is summed over the 2 transitions within about 0.03 eV of the lowest. The first transition at that point whose mean Kane energy is 1 eV or more lies 1.09 eV higher.", "Some polarisation reaches 1 per μm at 6.33 eV, but from 6.48 to 7.15 eV none does, and only at 7.23 eV do they all. By axis, it is first reached at 6.33 eV across c and 7.23 eV along c. In between, the strongest absorption falls back to 0.00 per μm, at 6.86 eV.", "Up to 13 eV, the mean ε₂, smoothed by 0.1 eV, has 5 peaks, of which the lowest in energy and the most prominent are 4.1 at 7.5 eV, 3.2 at 8.1 eV, 1.6 at 9.2 eV and 3.2 at 12.0 eV.", "Spin–orbit coupling, which is left out, narrows the least direct gap by 0.15 eV, and may move the onsets by as much.", "A weaker band lies below the main absorption, and the onset at 1 per μm may be either's."]}, "run_times": {"this_property": ["HSE06 single point with band energies (9 atoms, 3×3×3 k-mesh, bands at 5 k-points): 14 s on 16 vCPUs (AMD EPYC).", "r²SCAN single point with independent-particle optics, 2 runs (9 atoms, 75 k-points): 15 s (1 k-point for the optics, 28 empty bands) and 93 s (44 empty bands, k·p interpolation between the k-points) on 4 vCPUs (AMD EPYC).", "Together these used 11 vCPU-minutes."]}}